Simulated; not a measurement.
{"formula": "Sr3P4", "space_group": "Fdd2", "property": "shifts of the vibrations at Γ with pressure", "method": {"name": "harmonic modes at Γ, from force constants by displacements in r²SCAN+rVV10, in cells with 2% less and more volume, with the shape and atoms relaxed", "program": "The DFT code, with our own scripts for the modes and their slopes", "known_error": "In our tests on 14 insulators without moments, half of 62 measured slopes, all under 10 cm⁻¹ per GPa, were met within 0.4, and nine in ten within 1.1."}, "notes": ["A Grüneisen parameter is −d ln ν/d ln V, and a slope is that times the frequency over the bulk modulus, both at zero pressure and 0 K.", "In our tests, two codes' Grüneisen parameters differed by up to 0.15 for lines above 170 cm⁻¹, and mostly by up to 0.4 for those from 90 to 150, and none under 90 was compared. For a line near 90 cm⁻¹ that pressure softens fast, they were −5.9 and −4.4.", "Polar modes are taken at their transverse frequencies."], "caution": "The crystal's structure or ground state is in some doubt; see the notes after the results.", "structure": {"cell": {"a": 14.26, "b": 17.33, "c": 5.833}, "sites": [["Sr", "8a", 0, 0, 0], ["Sr", "16b", 0.0022, 0.1684, 0.5048], ["P", "16b", 0.0808, 0.4988, 1.002], ["P", "16b", 0.0915, 0.1726, 0.9948]], "relaxed_in": "r²SCAN+rVV10", "starting_structure": "a measured one from the Crystallography Open Database"}, "values": {"highest_mode_slope_cm-1_per_GPa": 7.3, "highest_mode_gruneisen_parameter": 0.86, "least_gruneisen_parameter_of_modes_from_50_cm-1": 0.4, "modes": [{"frequency_cm-1": 78, "symmetry": "A2", "allowed_in": "Raman", "gruneisen_parameter": 0.4, "slope_cm-1_per_GPa": 0.6, "kinetic_energy_and_motion": "Sr 80%, P 20%"}, {"frequency_cm-1": 80, "symmetry": "B1", "allowed_in": "Raman and infrared", "gruneisen_parameter": 2.9, "slope_cm-1_per_GPa": 4.8, "kinetic_energy_and_motion": "Sr 97%"}, {"frequency_cm-1": 84, "symmetry": "B2", "allowed_in": "Raman and infrared", "gruneisen_parameter": 2.6, "slope_cm-1_per_GPa": 4.6, "kinetic_energy_and_motion": "Sr 94%"}, {"frequency_cm-1": 90, "symmetry": "B2", "allowed_in": "Raman and infrared", "gruneisen_parameter": 0.4, "slope_cm-1_per_GPa": 0.8, "kinetic_energy_and_motion": "Sr 73%, P 27%"}, {"frequency_cm-1": 99, "symmetry": "B1", "allowed_in": "Raman and infrared", "gruneisen_parameter": 0.6, "slope_cm-1_per_GPa": 1.3, "kinetic_energy_and_motion": "Sr 86%"}, {"frequency_cm-1": 103, "symmetry": "A2", "allowed_in": "Raman", "gruneisen_parameter": 1.2, "slope_cm-1_per_GPa": 2.5, "kinetic_energy_and_motion": "Sr 79%, P 21%"}, {"frequency_cm-1": 104, "symmetry": "A1", "allowed_in": "Raman and infrared", "gruneisen_parameter": 1.6, "slope_cm-1_per_GPa": 3.5, "kinetic_energy_and_motion": "Sr 93%"}, {"frequency_cm-1": 111, "symmetry": "B2", "allowed_in": "Raman and infrared", "gruneisen_parameter": 1.4, "slope_cm-1_per_GPa": 3.2, "kinetic_energy_and_motion": "Sr 97%"}, {"frequency_cm-1": 116, "symmetry": "A2", "allowed_in": "Raman", "gruneisen_parameter": 1.6, "slope_cm-1_per_GPa": 3.9, "kinetic_energy_and_motion": "Sr 90%"}, {"frequency_cm-1": 117, "symmetry": "A1", "allowed_in": "Raman and infrared", "gruneisen_parameter": 1.3, "slope_cm-1_per_GPa": 3.1, "kinetic_energy_and_motion": "Sr 82%, P 18%"}, {"frequency_cm-1": 118, "symmetry": "B1", "allowed_in": "Raman and infrared", "gruneisen_parameter": 1.2, "slope_cm-1_per_GPa": 3.0, "kinetic_energy_and_motion": "Sr 85%"}, {"frequency_cm-1": 125, "symmetry": "B1", "allowed_in": "Raman and infrared", "gruneisen_parameter": 1.3, "slope_cm-1_per_GPa": 3.4, "kinetic_energy_and_motion": "Sr 92%"}, {"frequency_cm-1": 125, "symmetry": "A1", "allowed_in": "Raman and infrared", "gruneisen_parameter": 1.6, "slope_cm-1_per_GPa": 4.0, "kinetic_energy_and_motion": "Sr 87%"}, {"frequency_cm-1": 137, "symmetry": "B2", "allowed_in": "Raman and infrared", "gruneisen_parameter": 3.0, "slope_cm-1_per_GPa": 8.5, "kinetic_energy_and_motion": "P 84%, Sr 16%"}, {"frequency_cm-1": 148, "symmetry": "B2", "allowed_in": "Raman and infrared", "gruneisen_parameter": 0.9, "slope_cm-1_per_GPa": 2.8, "kinetic_energy_and_motion": "Sr 84%, P 16%"}, {"frequency_cm-1": 154, "symmetry": "A2", "allowed_in": "Raman", "gruneisen_parameter": 1.2, "slope_cm-1_per_GPa": 3.9, "kinetic_energy_and_motion": "Sr 100%"}, {"frequency_cm-1": 158, "symmetry": "B1", "allowed_in": "Raman and infrared", "gruneisen_parameter": 2.3, "slope_cm-1_per_GPa": 7.6, "kinetic_energy_and_motion": "P 85%, Sr 15%"}, {"frequency_cm-1": 181, "symmetry": "A1", "allowed_in": "Raman and infrared", "gruneisen_parameter": 1.67, "slope_cm-1_per_GPa": 6.3, "kinetic_energy_and_motion": "P 66%, Sr 34%"}, {"frequency_cm-1": 184, "symmetry": "B1", "allowed_in": "Raman and infrared", "gruneisen_parameter": 1.43, "slope_cm-1_per_GPa": 5.5, "kinetic_energy_and_motion": "P 82%, Sr 18%; shifts P₄ groups"}, {"frequency_cm-1": 188, "symmetry": "B2", "allowed_in": "Raman and infrared", "gruneisen_parameter": 1.79, "slope_cm-1_per_GPa": 7.0, "kinetic_energy_and_motion": "P 66%, Sr 34%"}, {"frequency_cm-1": 189, "symmetry": "A2", "allowed_in": "Raman", "gruneisen_parameter": 1.77, "slope_cm-1_per_GPa": 7.0, "kinetic_energy_and_motion": "P 69%, Sr 31%"}, {"frequency_cm-1": 193, "symmetry": "B1", "allowed_in": "Raman and infrared", "gruneisen_parameter": 1.21, "slope_cm-1_per_GPa": 4.9, "kinetic_energy_and_motion": "P 81%, Sr 19%; turns P₄ groups"}, {"frequency_cm-1": 195, "symmetry": "A1", "allowed_in": "Raman and infrared", "gruneisen_parameter": 1.26, "slope_cm-1_per_GPa": 5.2, "kinetic_energy_and_motion": "P 81%, Sr 19%"}, {"frequency_cm-1": 198, "symmetry": "B2", "allowed_in": "Raman and infrared", "gruneisen_parameter": 1.07, "slope_cm-1_per_GPa": 4.4, "kinetic_energy_and_motion": "P 89%"}, {"frequency_cm-1": 206, "symmetry": "A2", "allowed_in": "Raman", "gruneisen_parameter": 0.92, "slope_cm-1_per_GPa": 4.0, "kinetic_energy_and_motion": "P 95%; bends P₄ groups"}, {"frequency_cm-1": 215, "symmetry": "A1", "allowed_in": "Raman and infrared", "gruneisen_parameter": 1.16, "slope_cm-1_per_GPa": 5.2, "kinetic_energy_and_motion": "P 88%"}, {"frequency_cm-1": 219, "symmetry": "B2", "allowed_in": "Raman and infrared", "gruneisen_parameter": 1.29, "slope_cm-1_per_GPa": 5.9, "kinetic_energy_and_motion": "P 82%, Sr 18%"}, {"frequency_cm-1": 223, "symmetry": "A2", "allowed_in": "Raman", "gruneisen_parameter": 0.96, "slope_cm-1_per_GPa": 4.5, "kinetic_energy_and_motion": "P 96%; bends P₄ groups"}, {"frequency_cm-1": 224, "symmetry": "B1", "allowed_in": "Raman and infrared", "gruneisen_parameter": 1.08, "slope_cm-1_per_GPa": 5.0, "kinetic_energy_and_motion": "P 85%"}, {"frequency_cm-1": 242, "symmetry": "A2", "allowed_in": "Raman", "gruneisen_parameter": 1.2, "slope_cm-1_per_GPa": 6.1, "kinetic_energy_and_motion": "P 90%; bends P₄ groups"}, {"frequency_cm-1": 247, "symmetry": "A1", "allowed_in": "Raman and infrared", "gruneisen_parameter": 0.97, "slope_cm-1_per_GPa": 5.0, "kinetic_energy_and_motion": "P 96%; bends P₄ groups"}, {"frequency_cm-1": 250, "symmetry": "B1", "allowed_in": "Raman and infrared", "gruneisen_parameter": 0.92, "slope_cm-1_per_GPa": 4.8, "kinetic_energy_and_motion": "P 96%; bends P₄ groups"}, {"frequency_cm-1": 257, "symmetry": "B2", "allowed_in": "Raman and infrared", "gruneisen_parameter": 0.85, "slope_cm-1_per_GPa": 4.5, "kinetic_energy_and_motion": "P 95%; bends P₄ groups"}, {"frequency_cm-1": 317, "symmetry": "A2", "allowed_in": "Raman", "gruneisen_parameter": 0.95, "slope_cm-1_per_GPa": 6.3, "kinetic_energy_and_motion": "P 100%; stretches P–P"}, {"frequency_cm-1": 319, "symmetry": "A1", "allowed_in": "Raman and infrared", "gruneisen_parameter": 0.98, "slope_cm-1_per_GPa": 6.5, "kinetic_energy_and_motion": "P 99%; stretches P–P"}, {"frequency_cm-1": 396, "symmetry": "B2", "allowed_in": "Raman and infrared", "gruneisen_parameter": 0.83, "slope_cm-1_per_GPa": 6.9, "kinetic_energy_and_motion": "P 100%; stretches P–P"}, {"frequency_cm-1": 402, "symmetry": "B1", "allowed_in": "Raman and infrared", "gruneisen_parameter": 0.84, "slope_cm-1_per_GPa": 7.0, "kinetic_energy_and_motion": "P 99%; stretches P–P"}, {"frequency_cm-1": 403, "symmetry": "A2", "allowed_in": "Raman", "gruneisen_parameter": 0.86, "slope_cm-1_per_GPa": 7.2, "kinetic_energy_and_motion": "P 99%; stretches P–P"}, {"frequency_cm-1": 407, "symmetry": "A1", "allowed_in": "Raman and infrared", "gruneisen_parameter": 0.86, "slope_cm-1_per_GPa": 7.3, "kinetic_energy_and_motion": "P 99%; stretches P–P"}], "bulk_modulus_GPa": 48, "percent_change_of_axes_for_1_percent_of_volume": {"a": 0.35, "b": 0.34, "c": 0.31}}, "ground_state": {"method": "r²SCAN+rVV10", "program": "dft", "energy_above_hull_meV_per_atom": 0, "magnetic_order": "none"}, "notes_on_the_results": {"notes": ["A separate calculation of its harmonic spectrum, by frozen waves, found no imaginary mode at its own wavevectors.", "The remaining notes are on the crystal's structure and ground state.", "At its size, the gap in r²SCAN+rVV10 is typically 20 to 40% too narrow, by our tests, and can be under half the real one."]}, "run_times": {"this_property": ["r²SCAN+rVV10 relaxation in a fixed cell, 6 runs (14 atoms, 160 k-points): from 17 s (3 steps) to 67 s (2 steps) on 16 vCPUs, summing to 3.0 min.", "r²SCAN+rVV10 finite-difference Γ-point phonons with their ground state, 3 runs (14 atoms, 81 k-points): 2.0 to 2.3 min each on 16 vCPUs (AMD EPYC), summing to 6.3 min.", "Together these used 2.5 vCPU-hours."]}}